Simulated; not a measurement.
{"formula": "PtSe2", "space_group": "P-3m1", "property": "the optical frequencies, with the atoms that move in each", "method": {"name": "lattice dynamics at Γ, starting from the crystal as relaxed in r²SCAN", "program": "our DFT code", "run_in": "r²SCAN", "as_run": ["Our DFT code calculated the vibrations at Γ by perturbation theory in r²SCAN, for the relaxed crystal."], "in_general": "The harmonic frequencies at the zone centre of the primitive cell are calculated in the ground state's own method and magnetic order, for a metal or an insulator. They leave out the longitudinal shift, anharmonicity and the rest of the zone, so they can't show that a crystal is stable. Against 15 or more crystals' measurements, r²SCAN's and HSE06's highest frequency was typically 2 or 3% off, more if soft. Our DFT code gives the force constants, or VASP the forces on displaced atoms, from which our own scripts take them. The scripts impose the crystal's symmetry and the acoustic sum rule, and find the modes."}, "notes": ["Our DFT code calculated the vibrations at Γ by perturbation theory in r²SCAN, for the relaxed crystal."], "values": {"lowest_optical_vibration_at_Γ_in_cm⁻¹": 177, "highest_vibration_at_Γ_without_the_longitudinal_shift_in_cm⁻¹": 230}, "structure": {"cell": {"a": 3.717, "c": 5.831}, "sites": [["Pt", "1a", 0, 0, 0], ["Se", "2d", "1/3", "2/3", 0.2249]], "relaxed_in": "r²SCAN", "starting_structure": "a measured one from the Crystallography Open Database"}, "notes_on_the_results": {"notes": ["Optical vibrations at Γ in cm⁻¹, each with the element that has the largest share of its kinetic energy: 177 (×2, 100% Se), 206 (100% Se), 217 (×2, 55% Se), 230 (55% Se). In a polar crystal these are the transverse frequencies.", "Each element's frequency in cm⁻¹, if one of its atoms moved in every primitive cell, all in step, with the other atoms held, as a root mean square over sites and directions: Pt 148 and Se 176. That leaves out the forces between an atom and its own copies, the nearest 3.7 Å away, so an atom that moved alone could be far faster. The root mean square of all the frequencies at Γ, with the three acoustic ones as zero, is 167 cm⁻¹."]}, "run_times": {"this_calculation": ["Our DFT code, r²SCAN DFPT Γ-point phonons with their ground state (3 atoms, 450 k-points): 44 s on 4 vCPUs (AMD EPYC)."]}}